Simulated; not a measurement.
{"formula": "Ag5Pb2O6", "space_group": "P-31m", "property": "orbital make-up of the electronic states", "method": {"name": "r²SCAN, with Löwdin's projections of the states", "program": "our DFT code", "known_error": "In our tests on 61 crystals, our DFT code and VASP agreed within 0.05 eV on a centre and 1 point on a share nine times in ten, but another choice of orbitals often changes a share by 10 to 60% of itself, and typically moves a centre by 0.1 eV, or by 0.3 for an early metal's d and 0.7 for a metal's p."}, "notes": ["Our DFT code projects the states on free atoms' orbitals, made orthogonal by Löwdin's method, and our own script averages over energy, so counts and shares are approximate.", "A shell's centre is the mean energy of the middle 80% of its filled states, over all its element's atoms, and its marks are the means around their 10% and 90% points. Its count includes its share of the bonds, so a formally empty shell has one too.", "What a shell has below the lowest energy that is counted, as in the 2s bands of N, O and F, is left out, so its count can be short.", "Energies are from the Fermi level, and states are counted down to −12 eV, or −17 for Pb 6s. A shell may have gaps between its marks, so its centre is a mean and needn't be a level. Weight in a distant band can pull a mark far out, and the centre too.", "Densities of states are of both spins, and are converged to about 5%, except beside narrow peaks and in dips. Those at the Fermi level are averaged over about 0.1 eV, so beside a steep edge they take in its tail.", "The rest of the states lies in shells that aren't named, such as most elements' outer s, or in no orbital, as between the atoms. Most metals' empty p shells aren't projected on, so their neighbours' counts and shares take in part of that weight.", "These states are calculated without spin–orbit coupling, which would split Pb 6p."], "structure": {"cell": {"a": 5.947, "c": 6.468}, "sites": [["Ag", "2e", 0, 0, 0.2251], ["Ag", "3f", 0.5, 0, 0], ["Pb", "2d", "1/3", "2/3", 0.5], ["O", "6k", 0.3783, 0, 0.3085]], "relaxed_in": "r²SCAN", "starting_structure": "a calculated one from the Materials Project"}, "values": {"filled_shells": {"Ag 4d": {"electrons_per_atom": 9.8, "centre_eV": -3.95, "lower_mark_eV": -5.6, "upper_mark_eV": -2.2}, "Pb 6s": {"electrons_per_atom": 1.1, "centre_eV": -8.26, "lower_mark_eV": -9.3, "upper_mark_eV": -2.6}, "Pb 6p": {"electrons_per_atom": 0.9, "centre_eV": -5.27, "lower_mark_eV": -6.6, "upper_mark_eV": -2.7}, "O 2p": {"electrons_per_atom": 4.9, "centre_eV": -4.29, "lower_mark_eV": -6.9, "upper_mark_eV": -1.9}}, "states_at_the_fermi_level_per_eV_per_atom": 0.095, "mean_states_per_eV_per_atom_in_ranges_from_the_fermi_level": {"−1.5 to 0 eV": 0.14, "−0.3 to 0 eV": 0.087, "0 to 0.3 eV": 0.11, "0 to 1.5 eV": 0.21}, "shares_at_the_fermi_level_percent": {"O 2p": 45, "Pb 6s": 19, "Ag 4d": 9, "Pb 6p": 2, "the rest": 25}, "states_at_the_fermi_level_per_eV_per_atom_of_its_element": {"Ag 4d": 0.023, "Pb 6s": 0.12, "Pb 6p": 0.012, "O 2p": 0.093}}, "ground_state": {"method": "r²SCAN", "program": "our DFT code", "energy_above_hull_meV_per_atom": 0, "magnetic_order": "none"}, "notes_on_the_results": {"notes": ["Within 1.5 eV of the Fermi level the density of states, per eV and atom and averaged over about 0.1 eV, is highest (0.48) at −1.35 eV. Within 1.5 eV of the Fermi level it is lowest (0.037) at −1.00 eV.", "The remaining notes are on the crystal's structure and ground state.", "The crystal's relaxation began in space group P31m with 13 atoms in the primitive cell, and ended within 0.03 Å of the higher symmetry of space group P-31m."]}, "run_times": {"this_property": ["Our DFT code, r²SCAN single point with density of states (13 atoms, 294 k-points, 1,690-point k-mesh for the density of states): 35 s on 16 vCPUs (AMD EPYC)."]}}